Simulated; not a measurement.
{"title": "On fluorinated α-Al₂O₃(0001), with 10.2 F per nm², one Al atom takes 2 CH₃CN", "sort": "ligand addition", "process": "A model of a step in thermal atomic layer etching. Materials and reagents are varied systematically, so this pair needn't be a known or workable etch.", "surface": "fluorinated α-Al₂O₃(0001), with 10.2 F per nm². The reacting atom is one of the top Al atoms, chosen for its bonds to F. As prepared it has 2 O and 2 F as neighbours, of which 1 F is terminal. But the starting surface here is a rebuilt form that a search found, 0.97 eV below the prepared one in r²SCAN+rVV10, in which the Al atom has moved 5.5 Å and has 3 F and 3 O as neighbours.", "notation": "Each energy is that of its equation's right side less the left, so it's negative where energy is released. What isn't in square brackets is a gas.", "series": [{"series": "On fluorides and fluorinated surfaces, a metal atom takes 2 CH₃CN", "what_changes": "the surface", "here": "fluorinated α-Al₂O₃(0001), with 10.2 F per nm²"}, {"series": "On fluorinated α-Al₂O₃(0001), with 10.2 F per nm², one Al atom takes 2 of a neutral base", "what_changes": "the ligand", "here": "CH₃CN"}, {"series": "On fluorinated α-Al₂O₃(0001), with 10.2 F per nm², one Al atom takes one CH₃CN after another", "what_changes": "their number", "here": 2}], "method": {"slab": "The slab was cut from the bulk crystal, with 4 Al–O₃–Al layers, of which the lowest is held. Some of the top layer's O were each exchanged for two F, at places that were sought with the learned potential PET-MAD and ranked in r²SCAN+rVV10. Its back has the same ending, which is held too. For this record DFT relaxed all but the 42 held atoms of the slab's 154 (Al₅₆O₇₀F₂₈), in a periodic cell of 12.58 by 12.58 Å at 120° (1.37 nm²) that is 30 Å high.", "dft": "Plane-wave PAW DFT in our DFT code, with a cutoff of 570 eV (around which the plane waves fade out), the Γ point alone, Gaussian smearing of 0.02 eV and a dipole correction. Each gas is one molecule in a box, at the same cutoff. Structures were converged on r²SCAN+rVV10's own forces, to 0.03 eV/Å unless a doubt says otherwise, by our optimiser, in which a learned potential only chooses the next point. Each energy is then a single point with a search for lower electronic states, magnetic ones included. The values in HSE06-D3(BJ), rev-vdW-DF2, RPBE and ωB97M-V are such single points on r²SCAN+rVV10's structures, and not those methods' own minima or saddles. RPBE has no dispersion term, so can put a state that dispersion binds, as it does a large adsorbed molecule, far too high.", "search": "Each changed surface was searched with the potential PET-MAD-S 1.6, learned from r²SCAN without spin, with D3(BJ) added, in 432 to 672 relaxations from random starts, short hot dynamics, ligands placed anew and hops of anions. Only forms in which every ligand is whole and bonded to the reacting atom, and no other metal atom has moved by over 1.6 Å, were counted. Those counts include a deeper search, from new starts and with more moves of anions, for the starting surface, the surface with 1 CH₃CN on its Al atom, the surface with 2 CH₃CN on its Al atom and the surface without its Al atom and 3 F. The prepared surface stays the start unless DFT puts another form over 0.1 eV lower. A further search began from a form of the state before that DFT had relaxed. The vacancy was also searched without the limit on moves, which found nothing over 0.1 eV below the given form. More starts were then made from these states' forms and their relatives' (with other ligands, or more or fewer, on this slab or a like one), and most were first relaxed and ranked with a second learned potential. Such a start led DFT to the given form of [the starting surface] and [the surface without its Al atom and 3 F]. This record's counts and times leave out that ranking, and the starts that weren't kept. Molecules' shapes and spins were searched with the learned potential OrbMol-v2. DFT relaxed the lowest one or few of each, and its own lowest is given. A lower form may exist."}, "known_errors": ["This sort of step hasn't been checked against measurements on surfaces.", "A search with twice the effort and another seed led DFT to a form of one of the changed surfaces over 0.1 eV lower in 11 of 46 repeated cases (by up to 1.33 eV). Those repeats were made without any deeper search. On halides, slabs with 1.5 to 2.1 times the atoms changed 12 cases' energies by 0.076 eV on average (2.1% of their mean size), and by at most 0.22. VASP, on the same structures and where it found the same total moments, changed 26 cases' energies by 0.035 eV on average (1.3% of their mean size), and by at most 0.18. A finer k-mesh changed 24 cases' energies by 0.007 eV on average (0.2% of their mean size), and by at most 0.08.", "With two or more ligands on the atom, one search alone can miss a far lower form. ", "Molecules and crystals passed our check of the changes between like cases, against measured or tabulated enthalpies, which include the vibrations that these energies lack. r²SCAN+rVV10's mean errors, with their shares of the enthalpies' mean size, were 0.17 eV (5%) for 19 sublimations of halides, 0.10 eV (9%) for 13 gaseous dimers and adducts, 0.31 eV (33%) for 9 gas reactions that each exchange two to four F for Cl (half of it from InF₃ alone) and 0.33 eV (35%) for 4 reactions that form gaseous acetylacetonates. In the first two groups its values mostly lie above the enthalpies. On r²SCAN+rVV10's structures the four shares were 4, 8, 50 and 52% in HSE06-D3(BJ); 11, 10, 39 and 46% in rev-vdW-DF2; 43, 42, 41 and 53% in RPBE; 4, 5, 35 and 24% in ωB97M-V.", "Energies are electronic ones, extrapolated to no smearing, with no zero-point, thermal or entropy terms and no spin–orbit coupling. They hold for this slab and coverage, and the slab's size wasn't varied for this case.", "These are differences between minima. No barrier was calculated, nor any decomposition of the ligands, and each gas is the one written molecule, though some would condense or form larger ones."], "values": [{"quantity": "energy to take up the last ligand", "definition": "[the surface with 1 CH₃CN on its Al atom] + CH₃CN → [the surface with 2 CH₃CN on its Al atom]", "eV": {"r²SCAN+rVV10": -1.0, "HSE06-D3(BJ)": -0.97, "rev-vdW-DF2": -0.88, "RPBE": -0.19, "ωB97M-V": -0.96}, "agreement": "The 4 methods with dispersion agree on the sign, and span 0.12 eV, or 12% of r²SCAN+rVV10's value. RPBE, without dispersion, has the same sign as r²SCAN+rVV10."}, {"quantity": "energy for the atom to leave with its ligands", "definition": "[the surface with 2 CH₃CN on its Al atom] → [the surface without its Al atom and 3 F] + AlF₃(CH₃CN)₂", "eV": {"r²SCAN+rVV10": 5.36, "HSE06-D3(BJ)": 5.3, "rev-vdW-DF2": 4.79, "RPBE": 2.99, "ωB97M-V": 5.23}, "agreement": "The 4 methods with dispersion agree on the sign, and span 0.57 eV, or 11% of r²SCAN+rVV10's value. RPBE, without dispersion, has the same sign as r²SCAN+rVV10."}, {"quantity": "energy for the atom to leave as its plain halide", "definition": "[the starting surface] → [the surface without its Al atom and 3 F] + AlF₃", "eV": {"r²SCAN+rVV10": 4.46, "HSE06-D3(BJ)": 4.29, "rev-vdW-DF2": 3.89, "RPBE": 2.86, "ωB97M-V": 4.3}, "agreement": "The 4 methods with dispersion agree on the sign, and span 0.57 eV, or 13% of r²SCAN+rVV10's value. RPBE, without dispersion, has the same sign as r²SCAN+rVV10."}, {"quantity": "energy of the whole removal from this site", "definition": "[the starting surface] + 2 CH₃CN → [the surface without its Al atom and 3 F] + AlF₃(CH₃CN)₂", "eV": {"r²SCAN+rVV10": 2.49, "HSE06-D3(BJ)": 2.45, "rev-vdW-DF2": 2.16, "RPBE": 1.54, "ωB97M-V": 2.48}, "agreement": "The 4 methods with dispersion agree on the sign, and span 0.33 eV, or 13% of r²SCAN+rVV10's value. RPBE, without dispersion, has the same sign as r²SCAN+rVV10."}], "notes": ["With 1 CH₃CN, 1 of the surface's own F has gone to a new site, and that state's energy includes this, on which the methods can differ much.", "In the search for the surface with 2 CH₃CN on its Al atom, the learned potential met a form 0.50 eV below its own lowest, in which a ligand was no longer bonded to the reacting atom, and which DFT didn't calculate. That form was passed over, so the state may be metastable.", "With 2 CH₃CN, 2 of the surface's own F have gone to new sites, and that state's energy includes this, on which the methods can differ much."], "states": {"about": "All of these are r²SCAN+rVV10's, unless a key names another method. An atom's number is its place in the cell, and a bonded neighbour is any atom within about 1.3 times the sum of the covalent radii. A slab's gap and edges are those of the whole thin slab at its k-points, surface states and underside included, so they aren't the material's own. Where a molecule has no bound empty level, its LUMO is a state of its box. The dipole is the whole cell's, and is positive where its positive end is on top. Numbers differ from state to state. Positions are those of the reacting atom, its ligands and their bonded neighbours, or of the atoms around a vacancy, with the vacuum along +z.", "each": [{"state": "the starting surface", "formula": "Al₅₆O₇₀F₂₈", "other_starts_relaxed_by_dft_lie_higher_by_eV": [0.2, 0.27, 0.4, 0.97], "bonded_neighbours_Å": {"Al144": "F136 1.73, F149 1.85, F150 1.91, O127 1.89, O125 1.92, O121 1.93"}, "bonds_that_tie_it_to_the_surface_Å": {"Al144": [1.73, 1.85, 1.89, 1.91, 1.92, 1.93]}, "bader_charges_e": {"Al144": 2.62}, "gap_eV": {"r²SCAN+rVV10": 5.84, "HSE06-D3(BJ)": 6.89}, "band_edges_from_the_vacuum_eV": {"r²SCAN+rVV10": {"highest_filled": -8.89, "lowest_empty": -3.05}, "HSE06-D3(BJ)": {"highest_filled": -9.8, "lowest_empty": -2.9}}, "dipole_e_Å": 0.89, "positions_Å": "O121 10.51 3.51 14.92; O125 9.64 1.13 14.73; O127 12.09 1.51 14.76; F136 9.49 2.67 16.96; Al144 10.77 1.96 16.04; F149 10.54 0.27 16.77; F150 12.40 2.51 16.88"}, {"state": "the surface with 1 CH₃CN on its Al atom", "formula": "Al₅₆C₂H₃NO₇₀F₂₈", "other_starts_relaxed_by_dft_lie_higher_by_eV": [0.04, 1.29, 1.4, 1.4], "bonded_neighbours_Å": {"Al144": "F136 1.77, F152 1.90, O127 1.85, O125 1.94, O121 1.94, N155 1.93"}, "bonds_that_tie_it_to_the_surface_Å": {"Al144": [1.77, 1.85, 1.9, 1.94, 1.94]}, "ligands'_bonds_to_metal_atoms_Å": ["CH₃CN: N155–Al144 1.93"], "rise_from_its_starting_place_Å": 0.04, "bader_charges_e": {"Al144": 2.62, "N155": -1.53, "sum over the ligands": 0.05}, "gap_eV": {"r²SCAN+rVV10": 5.72, "HSE06-D3(BJ)": 7.07}, "dipole_e_Å": 1.54}, {"state": "the surface with 2 CH₃CN on its Al atom", "formula": "Al₅₆C₄H₆N₂O₇₀F₂₈", "other_starts_relaxed_by_dft_lie_higher_by_eV": [0.56, 1.31, 1.46, 1.52, 1.53, 2.26], "bonded_neighbours_Å": {"Al144": "F136 1.77, O127 1.86, O125 1.89, O121 2.03, N161 1.94, N155 1.99"}, "bonds_that_tie_it_to_the_surface_Å": {"Al144": [1.77, 1.86, 1.89, 2.03]}, "ligands'_bonds_to_metal_atoms_Å": ["CH₃CN: N155–Al144 1.99", "CH₃CN: N161–Al144 1.94"], "rise_from_its_starting_place_Å": 0.09, "bader_charges_e": {"Al144": 2.61, "N155": -1.51, "N161": -1.54, "sum over the ligands": 0.07}, "gap_eV": {"r²SCAN+rVV10": 5.46, "HSE06-D3(BJ)": 6.79}, "band_edges_from_the_vacuum_eV": {"r²SCAN+rVV10": {"highest_filled": -7.39, "lowest_empty": -1.93}, "HSE06-D3(BJ)": {"highest_filled": -8.29, "lowest_empty": -1.5}}, "dipole_e_Å": 2.16, "positions_Å": "O121 9.71 1.10 14.89; O125 10.51 3.51 14.86; O127 12.24 1.48 15.04; F136 9.42 2.73 16.92; Al144 10.90 2.18 16.13; N155 12.06 3.44 17.14; C156 12.91 4.04 17.62; C157 13.99 4.78 18.20; H158 13.64 5.78 18.48; H159 14.37 4.24 19.07; H160 14.79 4.88 17.47; N161 11.29 0.90 17.54; C162 11.62 0.03 18.22; C163 12.01 -1.09 19.01; H164 11.21 -1.83 18.97; H165 12.92 -1.51 18.58; H166 12.19 -0.78 20.04"}, {"state": "CH₃CN", "formula": "C₂H₃N", "bader_charges_e": {"N1": -1.26}}, {"state": "the surface without its Al atom and 3 F", "formula": "Al₅₅O₇₀F₂₅", "other_starts_relaxed_by_dft_lie_higher_by_eV": [0.55, 0.56, 0.66, 0.76, 0.76, 0.93], "bonded_neighbours_Å": {"O125": "Al143 1.69, Al119 1.81, Al106 1.92", "O127": "Al144 1.74, Al113 1.78, Al106 1.87", "O121": "Al141 1.74, Al117 1.78, Al106 1.86", "Al141": "F147 1.64, F134 1.88, O133 1.74, O121 1.74", "Al143": "O125 1.69, O120 1.70, O129 1.71", "F148": "Al144 1.64", "Al119": "O133 1.77, O125 1.81, O88 1.90, O101 1.94, O98 2.00, F136 1.81", "F136": "Al119 1.81, Al110 1.83"}, "gap_eV": {"r²SCAN+rVV10": 5.66, "HSE06-D3(BJ)": 6.65}, "dipole_e_Å": 0.97, "positions_Å": "Al119 8.04 1.61 13.92; O121 10.47 3.60 14.77; O125 9.54 1.13 14.81; O127 12.18 1.55 14.78; F136 6.96 0.37 14.67; Al141 8.96 3.99 15.53; Al143 9.84 -0.53 15.00; F148 13.44 2.67 17.14"}, {"state": "AlF₃(CH₃CN)₂", "formula": "AlC₄H₆N₂F₃", "bonded_neighbours_Å": {"Al1": "F3 1.67, F4 1.67, F2 1.67, N5 2.08, N11 2.08"}, "bader_charges_e": {"Al1": 2.62, "F2": -0.89, "F3": -0.89, "F4": -0.89, "N5": -1.38, "N11": -1.37}, "homo_lumo_gap_eV": {"r²SCAN+rVV10": 6.74, "HSE06-D3(BJ)": 8.03}, "positions_Å": "Al1 11.02 7.93 9.16; F2 10.84 8.98 10.45; F3 12.30 8.12 8.09; F4 9.93 6.68 8.93; N5 12.19 6.68 10.33; C6 12.83 5.99 10.99; C7 13.63 5.12 11.81; H8 14.59 4.94 11.33; H9 13.79 5.58 12.79; H10 13.12 4.16 11.95; N11 9.85 9.18 7.98; C12 9.21 9.87 7.33; C13 8.40 10.74 6.52; H14 8.58 10.54 5.46; H15 8.65 11.78 6.73; H16 7.34 10.58 6.74"}, {"state": "AlF₃", "formula": "AlF₃", "bonded_neighbours_Å": {"Al1": "F4 1.63, F3 1.63, F2 1.63"}, "bader_charges_e": {"Al1": 2.6, "F4": -0.87}}]}, "run_times": ["r²SCAN+rVV10 relaxation in our DFT code, with the learned potential PET-MAD choosing the steps, 34 runs (150 to 166 atoms): 58 to 509 s each on 16 vCPUs (AMD EPYC, AMD EPYC 9755, Intel Xeon, Intel Xeon 6975P-C).", "r²SCAN+rVV10 single point in our DFT code, with a search for lower electronic states, 33 runs (150 to 166 atoms): 54 to 294 s each on 16 vCPUs (AMD EPYC, AMD EPYC 9755, Intel Xeon, Intel Xeon 6975P-C).", "search for low forms with the learned potential PET-MAD and D3(BJ), 12 runs (150 to 166 atoms): 703 to 7,473 s each on 16 vCPUs (AMD EPYC, Intel Xeon).", "search for low forms with the learned potential PET-MAD and D3(BJ), 2 runs (154 atoms): 2,964 to 3,187 s each on 32 vCPUs (AMD EPYC, Intel Xeon).", "rev-vdW-DF2 single point in our DFT code, with a search for lower electronic states, 5 runs (150 to 166 atoms): 95 to 110 s each on 16 vCPUs (AMD EPYC 9755, Intel Xeon, Intel Xeon 6975P-C).", "RPBE single point in our DFT code, with a search for lower electronic states, 5 runs (150 to 166 atoms): 62 to 79 s each on 16 vCPUs (AMD EPYC 9755, Intel Xeon 6975P-C).", "HSE06-D3(BJ) single point in our DFT code, with a search for lower electronic states, 5 runs (150 to 166 atoms): 13 to 22 s each on one H100.", "ωB97M-V single point in our DFT code, with a search for lower electronic states, 5 runs (150 to 166 atoms): 32 to 39 s each on one H100.", "search for a molecule's low forms with the learned potential OrbMol-v2, 3 runs (4 to 16 atoms): 13 to 70 s each on 8 vCPUs (AMD EPYC).", "r²SCAN+rVV10 relaxation of a molecule in our DFT code, with the learned potential OrbMol-v2 choosing the steps, 3 runs (4 to 16 atoms): 13 to 71 s each on 16 vCPUs (AMD EPYC).", "r²SCAN+rVV10 single point of a molecule in our DFT code, with a search for lower electronic states, 2 runs (4 to 6 atoms): 29 to 62 s each on 8 vCPUs (AMD EPYC, Intel Xeon).", "rev-vdW-DF2 single point of a molecule in our DFT code, with a search for lower electronic states, 2 runs (4 to 6 atoms): 18 to 24 s each on 8 vCPUs (AMD EPYC).", "RPBE single point of a molecule in our DFT code, with a search for lower electronic states, 2 runs (4 to 6 atoms): 10 to 12 s each on 8 vCPUs (AMD EPYC).", "HSE06-D3(BJ) single point of a molecule in our DFT code, with a search for lower electronic states, 2 runs (4 to 6 atoms): 20 to 26 s each on 8 vCPUs (AMD EPYC).", "a run of our DFT code that needed more memory (6 atoms): 226 s on 8 vCPUs (Intel Xeon).", "ωB97M-V single point of a molecule in our DFT code, with a search for lower electronic states, 2 runs (6 to 16 atoms): 77 to 245 s each on 16 vCPUs (AMD EPYC).", "r²SCAN+rVV10 single point of a molecule in our DFT code, with a search for lower electronic states (16 atoms): 30 s on 16 vCPUs (AMD EPYC).", "rev-vdW-DF2 single point of a molecule in our DFT code, with a search for lower electronic states (16 atoms): 45 s on 16 vCPUs (Intel Xeon).", "RPBE single point of a molecule in our DFT code, with a search for lower electronic states (16 atoms): 34 s on 16 vCPUs (AMD EPYC).", "HSE06-D3(BJ) single point of a molecule in our DFT code, with a search for lower electronic states (16 atoms): 72 s on 16 vCPUs (Intel Xeon).", "ωB97M-V single point of a molecule in our DFT code, with a search for lower electronic states (4 atoms): 63 s on 8 vCPUs (AMD EPYC)."]}